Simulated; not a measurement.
{"formula": "Hg3AsSe4Br", "space_group": "P6_3mc", "property": "effective masses", "method": {"name": "r²SCAN+rVV10 without spin–orbit coupling or phonons, as the bare bands' conductivity masses, averaged over each edge's carriers at 300 K", "program": "The DFT code and BoltzTraP2 26.3.1", "known_error": "In our tests against HSE06 with spin–orbit coupling, r²SCAN's mean masses were 8% off for the electrons of 12 semiconductors and 13% off for the holes of nine, which were mostly too light."}, "notes": ["A carrier's mass is the harmonic mean over directions.", "The distance to the next band is the least at one k-point, among the states within 0.1 eV of the edge.", "Spin–orbit coupling on its heavy atoms can change the masses markedly.", "Coordinates of k are in the reciprocal axes of the conventional cell.", "The remaining notes are on the crystal's structure and ground state.", "The gap in r²SCAN+rVV10 is typically 20 to 30% too narrow, by our tests."], "values": {"electron_mass_mₑ": 0.23, "electron_masses_by_direction_mₑ": {"in the ab plane": 0.19, "along c": 0.42}, "electron_density_of_states_mass_mₑ": 0.37, "effective_density_of_conduction_states_at_300_K_per_cm3": 5.6e+18, "conduction_bottom_at": "near k = (0, 0, 0.33)", "distance_to_the_next_conduction_band_eV": 0.21, "hole_mass_mₑ": 1.7, "hole_masses_by_direction_mₑ": {"in the ab plane": 6.9, "along c": 0.66}, "hole_density_of_states_mass_mₑ": 6.1, "effective_density_of_valence_states_at_300_K_per_cm3": 3.7e+20, "valence_top_at": "near k = (0.22, 0.22, 0)", "distance_to_the_next_valence_band_eV": 0.25}, "structure": {"cell": {"a": 7.768, "c": 9.442}, "sites": [["Hg", "6c", 0.4971, 0.5029, 0], ["As", "2a", 0, 0, 0.02], ["Se", "2b", "1/3", "2/3", 0.1422], ["Se", "6c", 0.1496, 0.8504, 0.3779], ["Br", "2b", "1/3", "2/3", 0.7182]], "relaxed_in": "r²SCAN+rVV10", "starting_structure": "a measured one from the Crystallography Open Database"}, "ground_state": {"method": "r²SCAN+rVV10", "program": "dft", "energy_above_hull_meV_per_atom": 0, "magnetic_order": "none"}, "run_times": {"this_property": ["r²SCAN+rVV10 single point with band energies, 6 runs (18 atoms, 3×3×3 k-mesh): from 11 s (bands at 18 k-points) to 2.1 min (bands at 320 k-points) on 16 vCPUs (AMD EPYC), summing to 6.2 min.", "r²SCAN+rVV10 single point with band energies (18 atoms, 3×3×3 k-mesh, bands at 2 k-points): 17 s on 4 vCPUs (AMD EPYC).", "BoltzTraP2, band interpolation and Boltzmann transport (18 atoms, 7 bands, 326 irreducible k-points): 10 s on 4 vCPUs (AMD EPYC).", "Together these used 1.7 vCPU-hours."]}}